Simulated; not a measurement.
{"formula": "Cu3AgAl2", "space_group": "C2/c", "property": "optical response and colour of a metal", "method": {"name": "r²SCAN", "program": "dft", "known_error": "In our tests on 21 metals, its reflectance near 633 nm missed the measured one by 4 percentage points in the median, but by 19 to 28 in copper, TiN and AuAl₂, and in an earlier test by 38 in VN."}, "notes": ["The spectrum is that of independent particles, without local fields or spin–orbit coupling. The free electrons' damping isn't calculated, but taken as 0.1 eV. The transitions between bands are smeared by 0.1 eV, and their lifetimes, which would smooth peaks and dips, are left out.", "A reflectance is a flat surface's at normal incidence, and the colour is that of its mirror reflection in daylight. They and ε are means over polarisations. The film is free-standing and has that mean ε, and the sunlight is AM1.5G. The sphere is far smaller than the wavelength, and a value for a range is a mean over photon energy.", "r²SCAN puts the filled d bands of Cu too high, so any transitions from them begin too low, in a true metal by some tenths of an eV.", "The lowest plasmon is taken as the first energy at which ε₁ rises through zero with an ε₂ under 2, or under 5 if that zero is sharp. The strongest peak of energy loss can lie far higher. Over 8 eV ε₁ often grazes zero, so the plasmon can be many eV wide, and another zero could have counted. Its energy hasn't been tested against measurement."], "values": {"unscreened_plasma_energy_of_free_electrons_eV": 6.54, "least_unscreened_plasma_energy_over_polarisations_eV": 5.4, "polarisation_of_plasmon_and_onset": "in the direction in which the crystal conducts best", "lowest_plasmon_eV": 15.55, "interband_onset_eV": null, "reflectance_percent": {"450 nm": 62, "550 nm": 64, "633 nm": 64, "650 nm": 64}, "permittivity_at_633_nm": {"ε1": -9.1, "ε2": 19}, "interband_ε2": {"0.5 eV": 112, "0.75 eV": 69, "1 eV": 33, "1.25 eV": 15, "1.5 eV": 15, "2 eV": 18, "3 eV": 11, "5 eV": 6.7}, "plasmonic_quality_−ε1/ε2_at_633_nm": 0.48, "colour_CIELAB": {"L*": 84, "a*": 0, "b*": 1, "C*": 1}, "sunlight_absorbed_by_an_opaque_piece_percent": 27, "daylight_through_a_10_nm_film_percent": 23, "width_of_hyperbolic_range_eV": 0.0, "absorption_of_a_small_sphere_in_water_um2_per_um3": {"400 to 700 nm": 17, "700 to 1350 nm": 3.8}, "mean_interband_ε2_from_800_to_2500_nm": 43}, "structure": {"cell": {"a": 5.244, "b": 7.718, "c": 8.328, "beta": 107.48}, "sites": [["Cu", "4e", 0, 0.1237, 0.25], ["Cu", "8f", 0.1597, 0.1245, 0.5684], ["Ag", "4e", 0, 0.6258, 0.25], ["Al", "8f", 0.173, 0.3748, 0.0978]], "relaxed_in": "r²SCAN", "starting_structure": "a calculated one from the Alexandria database"}, "ground_state": {"method": "r²SCAN", "program": "dft", "energy_above_hull_meV_per_atom": 90, "magnetic_order": "none"}, "notes_on_the_results": {"notes": ["The free electrons' plasma energy is 6.54 eV (7.3 at 11° from a, 6.8 at 28° from c and 5.4 along b). The plasmon is given for light polarised in the direction in which the crystal conducts best. With the transitions between bands, the lowest plasmon lies at 15.55 eV, where that polarisation's ε₁ rises through zero and ε₂, with the free electrons' part, is 1.0.", "Up to 8 eV, the mean ε₂ of the transitions between bands has a local peak of 18 at 2.0 eV. For light polarised in the direction in which the crystal conducts best, the ε₂ of the transitions between bands is already over 1 at 0.3 eV, the lowest energy that is looked at, so no onset is given. A clear window, in which it stays under 1 just above the plasmon, is looked for only where the plasmon lies under 5 eV.", "The absorption of a small sphere of it in water has no strong, clear peak between 0.5 and 5 eV, but rises to 80 μm² per μm³ by 5 eV. The sphere's plasmon needs ε₁ near −3.5 and a small ε₂.", "The remaining notes are on the crystal's structure and ground state.", "The crystal's structure is within 0.1 Å of space group Fddd."]}, "run_times": {"this_property": ["r²SCAN single point with independent-particle optics (12 atoms, 384 k-points, 192-point k-mesh for the optics, 135 bands, k·p interpolation between the k-points): 53 s on 16 vCPUs (Intel Xeon)."]}}